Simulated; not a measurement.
{"formula": "Ca2AgCoF8", "space_group": "Cmmm", "property": "magnetic ordering temperature, exchange couplings and magnons", "method": {"name": "r²SCAN linear response, with a classical Monte Carlo", "program": "The DFT code and UppASD 6.0.2", "known_error": "For each of ten metals of 3d elements in our tests, it gave too high an ordering temperature, by a factor of up to two, and for SrFeO₃ by four."}, "notes": ["These values belong to the calculated collinear order, which may well not be the real one, and another order would have others.", "The spins are turned slightly, with all the electrons free to relax, and the energy is mapped on E = −Σ J e·e over pairs of unit vectors, so a positive J favours parallel spins.", "The response is on a k-mesh of 500 points, with 132 empty bands and a smearing of 0.1 eV.", "The response leaves out the U with which the crystal was relaxed.", "The model leaves out anisotropy, which can hold a collinear order against a small gain.", "The Curie–Weiss temperature is much rougher than an ordering temperature, and can have the wrong sign where couplings compete.", "A coupling's neighbours are the number of such pairs that an atom of its first site has, on average.", "The remaining notes are on the crystal's structure and ground state.", "r²SCAN+U can choose the wrong magnetic order, or give one to a crystal that really has none."], "caution": "Some of these results are doubtful; see the notes after them.", "values": {"curie_temperature_K": null, "mean_field_temperature_K": null, "curie_weiss_temperature_K": 61, "model_keeps_the_order": false, "magnon_bandwidth_meV": null, "mean_spins_with_what_they_induce_μB": {"Co": 3.99}, "chief_couplings": [{"pair": "Co–Co", "distance_Å": 4.96, "neighbours": 4, "J_meV": 0.0}, {"pair": "Co–Co", "distance_Å": 6.94, "neighbours": 2, "J_meV": 0.2}, {"pair": "Co–Co", "distance_Å": 7.08, "neighbours": 2, "J_meV": 7.48}, {"pair": "Co–Co", "distance_Å": 7.08, "neighbours": 2, "J_meV": -0.11}, {"pair": "Co–Co", "distance_Å": 9.91, "neighbours": 4, "J_meV": 0.25}, {"pair": "Co–Co", "distance_Å": 9.91, "neighbours": 4, "J_meV": 0.0}]}, "structure": {"cell": {"a": 6.942, "b": 7.083, "c": 7.07}, "sites": [["Ag", "2a", 0, 0, 0], ["Ca", "4l", 0, 0.5, 0.2572], ["Co", "2d", 0, 0, 0.5], ["F", "4g", 0.3076, 0, 0], ["F", "4h", 0.2882, 0, 0.5], ["F", "8n", 0, 0.1851, 0.2925]], "relaxed_in": "r²SCAN+U (U = 2.3 eV on Co)", "starting_structure": "a calculated one from the Alexandria database"}, "ground_state": {"method": "r²SCAN+U", "program": "dft", "energy_above_hull_meV_per_atom": 58, "magnetic_order": "ferromagnetic", "kind_of_order_is_decided_in_this_method": false}, "notes_on_the_results": {"notes": ["An oxide or a halide without a gap is often a false metal, whose couplings can be far from the real crystal's.", "In this calculation it is a metal. The moment on Ag (0.28 μB) counts as induced, and not as a spin.", "All of one atom's couplings add up to: Co +15.7 meV. The model fades them out between 7 and 14 Å, and each sum is of the faded ones, though the chief couplings are given whole.", "Cooled in UppASD, the model ends in a spiral or canted state, 0.24 meV per spin below this order. That gain is 2.9% of the cooled state's energy. In that state the Co–Co pairs at 7.08 Å that are parallel in this order have a mean cosine of 0.00, and the Co–Co pairs at 9.91 Å that are parallel in this order have a mean cosine of 0.00.", "In a classical Monte Carlo (UppASD) the cooled state orders at 21 K, against 63 K in mean field. Since that state isn't the collinear order that was calculated, neither of its temperatures is given as a value. In one direction the order has next to no stiffness, so the Monte Carlo's figure depends much on the shape of the sample that was simulated, and isn't given as a value.", "The remaining notes are on the crystal's structure and ground state.", "The magnetic order is undecided, since the lowest states are too close to rank with confidence.", "The crystal comes out as a metal with its U, which suits insulators: a U favours moments, and an order of charges or orbitals that would open a gap can be missed."]}, "run_times": {"this_property": ["r²SCAN single point (12 atoms, 96 k-points, spin-polarised, light settings): 24 s on 4 vCPUs (AMD EPYC).", "r²SCAN single point with exchange couplings (12 atoms, 500 k-points, spin-polarised): 6.7 min on 16 vCPUs (AMD EPYC).", "UppASD, classical Heisenberg Monte Carlo temperature scan with the model's ground state (1 spin and 32 couplings per cell, supercells of some thousands of spins): 30 s on 16 vCPUs (AMD EPYC).", "Together these used 2.0 vCPU-hours."]}}